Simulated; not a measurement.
{"material": "amorphous Ge₃₉Te₃₂Se₂₉", "family": "selector and phase-change alloys", "design": {"base": "Ge", "second": "Te", "second_percent": 32, "third": "Se", "third_percent": 29, "fourth": null, "fourth_percent": 0}, "nominal_atomic_percent": {"Ge": 39.0, "Se": 29.0, "Te": 32.0}, "method": "One cell of this glass, which learned potentials quenched from the melt and DFT then relaxed. One cell's values scatter about the glass's. The melts were cooled under a load, which was chosen to bring six trial glasses near their measured densities. So fast a quench leaves more disorder than a real glass has, and the composition may really crystallise or unmix. VASP then calculated the cells in r²SCAN+rVV10 at one k-point, without spin. A cell counts as relaxed if no force is over 0.15 eV/Å. A learned potential proposes how the ions follow a strain or a field, and directions in which it slides are pinned. That can leave one cell's modulus a fifth too high. The moduli are Voigt's averages, an upper bound. Neighbours are counted within 0.4 Å of the sum of their covalent radii but not across four-membered rings, and their means are over the atoms. The mean bond length averages each kind of bond's median. The formation energy is from the elements' crystals and molecules, whose runs had their own cutoff and k-meshes, with no correction. The electrons' responses are plain r²SCAN's. The spectrum is of independent electrons on a finer mesh, with the empty bands raised by HSE06's shift. Tauc's line is fitted where α is 100,000 to 400,000 per cm. The index is at 1550 nm, from that spectrum alone. The index leaves out the defects' absorption, below the Tauc gap or under 0.25 eV in r²SCAN. A nearly gapless cell's index can be a fifth from the others'.", "check_against_measurements": {"summary": "Against measurements on chalcogenide films and glasses, this method's mean error, and its root-mean-square error in a change, were: density 3% low and 4% (32 cases, and 1 with no value); Young's modulus 14% low and 20% (32 cases); index 7% high and 11% (18 cases); dielectric constant κ 4% high and 24% (8 cases, and 2 with no value); Tauc gap 22% low and 29% (27 cases). Over amorphous materials of all sorts, they were 1% high and 2% for 50 bond lengths, and 1% high and 13% for 53 coordination numbers. Between like materials the Tauc gap did no better than predicting no change. There were too few cases to judge dielectric constant κ. No formation energy or thermal conductivity was compared.", "properties": {"density": {"bar": "met", "least_change_taken_as_resolved": "10%"}, "Young's modulus": {"bar": "missed, with an error in a change of 20%, against a bar of 13% and 44% for predicting no change", "least_change_taken_as_resolved": "22%"}, "refractive index": {"bar": "missed, with an error in a change of 11%, against a bar of 3.5% and 22% for predicting no change", "least_change_taken_as_resolved": "13%"}, "mean bond length": {"bar": "missed, with an error in a change of 2.7% among films, against a bar of 2% and 22% for predicting no change", "least_change_taken_as_resolved": "4%"}, "mean coordination number": {"bar": "missed, with an error in a change of 13% (15% among films), against a bar of 10% and 69% for predicting no change", "least_change_taken_as_resolved": "17%"}}, "failed": {"Tauc gap, between like materials": "an error in a change of 29%, against a bar of 9% and 24% for predicting no change"}}, "atoms_in_the_cell": {"Ge": 39, "Se": 29, "Te": 32}, "density_g_per_cm3": 4.908, "youngs_modulus_gpa": 21.03, "mean_coordination": 2.74, "mean_bond_length_angstrom": 2.535, "formation_energy_ev_per_atom": -0.063, "static_dielectric_constant": 16.358, "refractive_index": 3.45, "tauc_gap_ev": 0.733, "bulk_modulus_gpa": 16.141, "shear_modulus_gpa": 8.197, "electronic_dielectric_constant": 10.078, "hse06_gap_between_levels_at_gamma_ev": 0.946, "failures": [], "structure_from_the_learned_potential": {"cubic_cell_side_angstrom": 14.484, "positions_angstrom": {"Ge": [[1.925, 12.119, 3.217], [11.439, 0.693, 10.54], [6.587, 0.896, 6.455], [6.989, 4.137, 2.471], [7.615, 9.7, 2.545], [6.622, 0.014, 12.198], [1.055, 3.154, 5.526], [7.475, 1.659, 10.462], [14.109, 11.06, 6.147], [2.924, 7.189, 13.242], [4.978, 12.735, 8.784], [2.514, 9.969, 8.994], [12.554, 1.234, 4.578], [10.936, 9.318, 5.716], [14.24, 2.256, 11.929], [9.76, 2.946, 3.482], [10.783, 7.039, 11.279], [8.538, 9.778, 11.253], [5.148, 7.202, 7.854], [4.142, 9.651, 0.935], [9.729, 9.517, 14.466], [13.513, 3.12, 1.698], [3.649, 4.458, 0.991], [0.269, 9.405, 0.584], [12.634, 10.808, 12.616], [10.282, 0.828, 14.029], [14.262, 5.442, 13.346], [0.149, 13.379, 10.08], [1.857, 6.254, 7.28], [5.534, 11.948, 3.728], [0.919, 8.41, 7.835], [9.851, 2.935, 0.936], [10.532, 0.53, 7.699], [8.925, 7.815, 8.348], [0.383, 8.466, 11.062], [4.518, 3.789, 11.476], [4.404, 5.063, 4.965], [3.089, 0.564, 11.059], [11.163, 9.448, 3.233]], "Se": [[8.464, 4.771, 4.195], [11.924, 11.007, 7.073], [0.219, 0.924, 5.518], [6.268, 5.876, 6.198], [13.113, 0.122, 12.163], [7.288, 10.071, 0.248], [8.001, 4.404, 0.364], [0.218, 8.853, 5.589], [1.48, 2.145, 10.303], [3.493, 12.464, 4.952], [12.641, 0.93, 2.198], [1.533, 6.073, 11.66], [10.273, 13.404, 9.456], [11.002, 14.103, 5.504], [5.183, 5.691, 2.689], [10.473, 9.055, 9.729], [2.064, 9.863, 2.416], [6.887, 3.913, 10.908], [9.293, 8.019, 2.644], [12.398, 1.696, 8.601], [5.566, 9.449, 3.69], [13.616, 7.572, 9.157], [13.72, 11.635, 0.067], [13.618, 11.11, 10.492], [8.878, 7.726, 12.743], [11.582, 3.351, 4.966], [2.156, 12.954, 11.483], [3.601, 5.662, 8.776], [2.561, 6.508, 4.961]], "Te": [[0.077, 4.402, 7.564], [8.524, 2.21, 7.89], [6.042, 1.73, 2.781], [10.171, 11.632, 12.615], [0.517, 4.506, 3.343], [7.108, 12.881, 7.088], [8.444, 9.405, 6.385], [0.861, 2.755, 14.25], [5.1, 5.724, 13.449], [11.999, 6.959, 6.095], [1.963, 6.582, 1.088], [4.299, 9.472, 7.006], [6.052, 12.19, 11.268], [4.47, 1.403, 13.141], [6.845, 7.39, 9.836], [7.885, 14.247, 14.435], [4.816, 12.325, 0.989], [12.758, 8.12, 12.889], [3.611, 2.628, 5.351], [13.15, 8.097, 2.432], [4.708, 0.959, 9.035], [12.898, 4.303, 11.208], [13.915, 12.311, 3.89], [1.449, 12.105, 7.721], [10.051, 5.628, 7.555], [8.284, 0.799, 4.16], [10.782, 11.735, 2.04], [11.692, 4.77, 0.911], [3.115, 9.69, 12.828], [8.478, 11.918, 3.593], [9.842, 2.341, 11.763], [2.478, 13.77, 1.316]]}}, "structure_relaxed_by_dft": {"cubic_cell_side_angstrom": 14.604, "positions_angstrom": {"Ge": [[1.969, 12.271, 3.168], [11.481, 0.749, 10.684], [6.58, 0.902, 6.303], [7.074, 4.316, 2.535], [7.771, 9.855, 2.624], [6.596, 14.516, 12.151], [1.12, 3.242, 5.55], [7.312, 1.659, 10.441], [14.221, 11.187, 6.178], [2.988, 7.161, 13.389], [4.845, 12.86, 8.704], [2.44, 10.04, 9.164], [12.675, 1.342, 4.699], [11.051, 9.386, 5.753], [14.317, 2.218, 12.111], [9.824, 3.001, 3.536], [10.904, 7.073, 11.347], [8.73, 9.91, 11.351], [5.18, 7.363, 7.967], [4.242, 9.703, 0.975], [9.9, 9.527, 0.021], [13.607, 3.108, 1.72], [3.656, 4.47, 1.147], [0.36, 9.375, 0.66], [12.861, 10.761, 12.75], [10.275, 0.938, 14.123], [14.424, 5.377, 13.579], [0.003, 13.339, 10.048], [1.864, 6.395, 7.349], [5.659, 12.32, 3.719], [0.818, 8.504, 7.958], [9.829, 3.045, 0.975], [10.654, 0.531, 7.802], [8.994, 7.935, 8.458], [0.457, 8.362, 11.213], [4.436, 3.831, 11.576], [4.452, 5.212, 5.056], [3.0, 0.549, 11.056], [11.362, 9.422, 3.254]], "Se": [[8.48, 4.774, 4.362], [12.028, 11.119, 7.095], [0.231, 1.017, 5.614], [6.305, 6.026, 6.316], [13.126, 0.123, 12.315], [7.505, 10.231, 0.308], [8.173, 4.787, 0.504], [0.131, 8.932, 5.686], [1.381, 2.159, 10.413], [3.51, 12.643, 4.899], [12.704, 0.952, 2.326], [1.534, 5.996, 11.858], [10.487, 13.49, 9.544], [11.14, 14.296, 5.584], [5.221, 5.826, 2.762], [10.637, 9.099, 9.821], [2.14, 9.983, 2.441], [6.79, 3.937, 10.806], [9.416, 8.085, 2.618], [12.374, 1.871, 8.764], [5.731, 9.764, 3.794], [13.78, 7.427, 9.306], [13.898, 11.585, 0.126], [13.818, 11.007, 10.601], [8.992, 7.814, 12.795], [11.671, 3.45, 5.03], [2.079, 13.059, 11.45], [3.607, 5.823, 8.878], [2.599, 6.65, 5.035]], "Te": [[0.13, 4.485, 7.592], [8.468, 2.084, 7.971], [6.277, 1.823, 2.484], [10.436, 11.693, 12.753], [0.518, 4.527, 3.339], [6.9, 12.957, 6.91], [8.575, 9.56, 6.486], [0.881, 2.666, 14.421], [5.12, 5.617, 13.627], [12.058, 7.023, 6.286], [1.963, 6.595, 1.112], [4.254, 9.624, 7.133], [5.96, 12.26, 11.195], [4.468, 1.385, 13.096], [6.882, 7.523, 9.954], [8.03, 14.103, 14.234], [4.821, 12.393, 0.853], [12.899, 8.079, 12.996], [3.707, 2.742, 5.372], [13.314, 8.024, 2.414], [4.667, 0.987, 9.035], [12.923, 4.241, 11.472], [14.079, 12.458, 3.929], [1.441, 12.19, 7.826], [10.01, 5.703, 7.641], [8.336, 0.8, 4.081], [11.012, 11.718, 2.005], [11.788, 4.793, 0.931], [3.269, 9.671, 12.96], [8.887, 11.92, 3.738], [9.744, 2.339, 11.841], [2.451, 13.781, 1.121]]}}, "run_times": ["melt and quench on a learned NEP in LAMMPS, and an anneal on PET-MAD-S 1.6, 6 runs (100 atoms): 709 to 1,390 s each on 4 vCPUs (AMD EPYC, Intel Xeon).", "r²SCAN+rVV10 relaxation in VASP, 6 runs (100 atoms): 671 to 1,076 s each on 16 vCPUs (AMD EPYC, Intel Xeon).", "r²SCAN response to a field in VASP, 4 runs (100 atoms): 1,678 to 4,236 s each on 16 vCPUs (AMD EPYC, Intel Xeon).", "r²SCAN+rVV10 force constants in VASP, 4 runs (100 atoms): 506 to 691 s each on 16 vCPUs (AMD EPYC, Intel Xeon).", "r²SCAN+rVV10 elastic constants in VASP, 6 runs (100 atoms): 751 to 1,222 s each on 16 vCPUs (AMD EPYC, Intel Xeon).", "HSE06 levels in VASP, 4 runs (100 atoms): 182 to 272 s each on 16 vCPUs (AMD EPYC, Intel Xeon).", "r²SCAN optical spectrum in VASP, 4 runs (100 atoms): 450 to 1,042 s each on 16 vCPUs (AMD EPYC)."]}